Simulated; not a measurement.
{"formula": "Mn2Ni3As", "space_group": "R-3m", "property": "optical response and colour of a metal", "method": {"name": "r²SCAN", "program": "dft", "known_error": "In our tests on 21 metals, its reflectance near 633 nm missed the measured one by 4 percentage points in the median, but by 19 to 28 in copper, TiN and AuAl₂, and in an earlier test by 38 in VN."}, "notes": ["The spectrum is that of independent particles, without local fields or spin–orbit coupling. The free electrons' damping isn't calculated, but taken as 0.1 eV. The transitions between bands are smeared by 0.1 eV, and their lifetimes, which would smooth peaks and dips, are left out.", "A reflectance is a flat surface's at normal incidence, and the colour is that of its mirror reflection in daylight. They and ε are means over polarisations. The film is free-standing and has that mean ε, and the sunlight is AM1.5G. The sphere is far smaller than the wavelength, and a value for a range is a mean over photon energy.", "These are the figures of the magnetic order that is given, and can change much with that order. The plasma energy and colour can be far off if the moments are false.", "The lowest plasmon is taken as the first energy at which ε₁ rises through zero with an ε₂ under 2, or under 5 if that zero is sharp. The strongest peak of energy loss can lie far higher. Over 8 eV ε₁ often grazes zero, so the plasmon can be many eV wide, and another zero could have counted. Its energy hasn't been tested against measurement.", "The remaining notes are on the crystal's structure and ground state.", "r²SCAN can give a metal moments that are too large, or that the real one lacks, and can choose the wrong order.", "r²SCAN's large moments on Mn made several metals' volumes over 5% too large in our tests."], "caution": "The crystal's structure or ground state is in some doubt; see the notes after the results.", "values": {"unscreened_plasma_energy_of_free_electrons_eV": 4.41, "least_unscreened_plasma_energy_over_polarisations_eV": 3.35, "polarisation_of_plasmon_and_onset": "along c", "lowest_plasmon_eV": 18.83, "interband_onset_eV": null, "reflectance_percent": {"450 nm": 46, "550 nm": 56, "633 nm": 60, "650 nm": 60}, "permittivity_at_633_nm": {"ε1": -5.7, "ε2": 22}, "interband_ε2": {"0.5 eV": 48, "0.75 eV": 30, "1 eV": 25, "1.25 eV": 31, "1.5 eV": 28, "2 eV": 20, "3 eV": 14, "5 eV": 6.8}, "plasmonic_quality_−ε1/ε2_at_633_nm": 0.26, "colour_CIELAB": {"L*": 79, "a*": 2, "b*": 9, "C*": 9}, "sunlight_absorbed_by_an_opaque_piece_percent": 41, "daylight_through_a_10_nm_film_percent": 27, "width_of_hyperbolic_range_eV": 0.0, "absorption_of_a_small_sphere_in_water_um2_per_um3": {"400 to 700 nm": 17, "700 to 1350 nm": 4.6}, "mean_interband_ε2_from_800_to_2500_nm": 30}, "structure": {"cell": {"a": 4.872, "c": 11.074}, "sites": [["Mn", "6c", 0, 0, 0.3762], ["Ni", "9d", 0.5, 0, 0.5], ["As", "3a", 0, 0, 0]], "relaxed_in": "r²SCAN", "starting_structure": "a calculated one from the Alexandria database"}, "ground_state": {"method": "r²SCAN", "program": "dft", "energy_above_hull_meV_per_atom": 15, "magnetic_order": "ferromagnetic", "kind_of_order_is_decided_in_this_method": false}, "notes_on_the_results": {"notes": ["The free electrons' plasma energy is 4.41 eV (3.4 across c and 6.0 along c). The plasmon is given for light polarised along c, where the crystal conducts best. That polarisation's ε₁ first rises through zero at 2.66 eV, but with an ε₂ of 12 that is too damped to count as a plasmon. The lowest zero that is sharp, or has little loss, is the plasmon at 18.83 eV.", "For light polarised along c, the ε₂ of the transitions between bands is already over 1 at 0.3 eV, the lowest energy that is looked at, so no onset is given. A clear window, in which it stays under 1 just above the plasmon, is looked for only where the plasmon lies under 5 eV.", "At 633 nm, depending on the polarisation, it reflects 62% across c and 58% along c, a contrast of 4 points.", "The absorption of a small sphere of it in water has no strong, clear peak between 0.5 and 5 eV, but rises to 67 μm² per μm³ by 5 eV. The sphere's plasmon needs ε₁ near −3.5 and a small ε₂.", "From 0.69 eV to 1.62 eV, ε₁ is negative for one polarisation and positive for another, and that is the widest of several such stretches. But to count as hyperbolic it has to be larger in size than ε₂ in both, and no such range is 0.05 eV wide. Within that stretch it comes nearest at 1.08 eV, where ε is 16 + 30i across c and −26 + 23i along c.", "The remaining notes are on the crystal's structure and ground state.", "The magnetic order is undecided, since the lowest states are too close to rank with confidence."]}, "run_times": {"this_property": ["r²SCAN single point with independent-particle optics (6 atoms, 11×11×11 k-mesh, 105 bands, k·p interpolation between the k-points, spin-polarised): 2.7 min on 4 vCPUs (AMD EPYC)."]}}